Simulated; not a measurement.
{"pair": "Na–Bi", "atomic_numbers": [11, 83], "series": ["Short-range repulsion between Na and another atom", "Short-range repulsion between Bi and another atom"], "about": "The energy of two neutral atoms as they're pushed together, over that of the separate atoms in the same method. It sets how an ion scatters and slows in plasma etching, sputtering and implantation. Each value is that of the lowest electronic state found with the nuclei at rest. A real collision can be too fast to stay in that state, and can eject electrons, and in a solid the neighbours change the last few eV.", "method": "All-electron calculations in PySCF, spin-unrestricted, with scalar relativity (spin-free X2C), Gaussian nuclei, density fitting and no spin–orbit coupling. The basis is Dyall's uncontracted all-electron triple-zeta one, to which we added even-tempered diffuse functions, and d and f functions in its gaps. It has no counterpoise correction. Of the functionals, r²SCAN is the main one, and only ωB97M-V has a term for dispersion.", "search": "At each distance r²SCAN searched the spins and the numbers of filled σ, π, δ and φ orbitals, in the like double-zeta basis, with real orbitals and the symmetry C2v. It moved one electron at a time, tried the neighbouring distances' configurations and orbitals, and tried opposite spins on the two atoms. The other methods ranked up to twelve of its configurations within 2 eV of its lowest, in that basis. Its own lowest few and each of theirs were then run in the triple-zeta basis, where each method gives its lowest. They all start from r²SCAN's orbitals, so they can miss a state that it puts higher or lacks, as where Hartree–Fock would part the two spins further, or slide into another of the same symmetry. No solution's stability was tested, so one may be a saddle point, and too high. For each free atom, up to eight within 2 eV were run in every method. A d-block atom was also run from every high-spin filling of its s and d orbitals, and of their hybrids. Under about 100 eV, Hartree–Fock then made a like search of its own for the pair, and gives the lower of its two results. MP2 and CCSD(T) weren't run on that search's states.", "correlated_methods": "CCSD(T) is unrestricted MP2 in the triple-zeta basis, plus the difference between CCSD(T) and MP2 in the double-zeta one, without its highest empty orbitals. For the pair it's the lowest over the configurations that are lowest in r²SCAN, ωB97M-V or MP2. A run with an amplitude over 0.6 has broken down, and isn't counted, for the pair or for an atom. CCSD(T) also needs the same Hartree–Fock determinant in both bases. So under 100 eV it isn't given where a jump in the difference between their MP2 correlation energies suggests otherwise, as at about 0.2% of points. MP2 and CCSD(T) correlate the outer 30 of the 94 electrons, and are given only at distances where a gap still lies between those and the rest. In MP2 tests of four heavy pairs that freeze shallow shells, that raised the repulsion by up to 4% at 20 to 110 eV, and by up to 16% at a few eV.", "formulas": "ZBL, Kr–C and Molière aren't calculations of this pair. They're the general screened Coulomb formulas that simulators of sputtering and implantation use, with the last two on Firsov's screening length, as in SDTrimSP's manual (Mutzke et al., report IPP 2019-02).", "numerical_checks": "A sample of 89 pairs was searched again, about twice as widely. Atoms with open d shells are the hardest to search, and there is one such atom in 39 of those pairs, and two in 14. Of the sample's 1845 distances, the second search was over 0.05 eV lower at 5 (at worst by 0.08 eV, for Mg–La at 2.2 Å, or 4% of its energy of 2.11 eV), and the first at 4 (at worst by 0.12 eV, for Br–Zr at 2 Å, or 7.1% of its energy of -1.67 eV). At 24 test geometries of 12 pairs, a much finer grid, exact integrals on the same density, and dropping fewer nearly dependent functions each moved r²SCAN's repulsion by at most 0.004 eV, and at most 0.7%.", "lab_check": "This sort of pair hasn't been checked against measurements, which we have only for pairs of noble gases. Pairs of noble gases missed our check against 26 curves of 14 pairs, which were fitted to the scattering of fast beams between 1954 and 1974, and mostly come from one review (Leonas, Sov. Phys. Usp. 15, 266 (1973)). At the middles of those curves, from 0.4 to 78 eV, r²SCAN's closest approach is off by a mean 5.4% (the mark was 5%, the signed mean is +3.7% and the worst 13%), CCSD(T)'s by 5.4% and the ZBL formula's by 9.7%. In its changes between pairs, of a mean 0.61 Å, r²SCAN is off by 21% (the mark was a third), with the right sign in 219 of the 222 over 0.1 Å.", "doubts": ["All the methods lack spin–orbit coupling, which is strong in Bi. In rough tests of six pairs with W, Pt, Pb or Bi (smeared r²SCAN without spin, in the double-zeta basis), it raised the repulsion by 8 to 48% at 2 to 5 eV, and moved it by up to 5% near 35 eV, and by at most 0.6% over 200 eV. So the last few eV are probably too low, and the free atom's spin needn't be the real one's.", "Some of these results are doubtful; see the notes after them."], "free_atoms_in_r²SCAN": {"Na": {"spin": 1, "highest_filled_level_eV": -3.11}, "Bi": {"spin": 3, "highest_filled_level_eV": -5.56}}, "energies_eV": [{"distance_Å": 0.25, "r²SCAN": 8712.8, "LDA": 8696.8, "PBE0": 8709.7, "ωB97M-V": 8712.6, "Hartree–Fock": 8722.8, "ZBL": 9310.9, "Kr–C": 8628.1, "Molière": 8729.0}, {"distance_Å": 0.3, "r²SCAN": 5612.2, "LDA": 5598.7, "PBE0": 5609.7, "ωB97M-V": 5612.0, "Hartree–Fock": 5621.8, "ZBL": 6018.3, "Kr–C": 5569.3, "Molière": 5862.8}, {"distance_Å": 0.35, "r²SCAN": 3798.0, "LDA": 3786.0, "PBE0": 3795.8, "ωB97M-V": 3797.9, "Hartree–Fock": 3806.3, "MP2": 3798.6, "CCSD(T)": 3799.8, "ZBL": 4061.8, "Kr–C": 3746.0, "Molière": 4118.6}, {"distance_Å": 0.4, "r²SCAN": 2665.8, "LDA": 2655.2, "PBE0": 2663.9, "ωB97M-V": 2665.9, "Hartree–Fock": 2673.2, "MP2": 2667.0, "CCSD(T)": 2667.7, "ZBL": 2835.4, "Kr–C": 2600.6, "Molière": 2985.0}, {"distance_Å": 0.45, "r²SCAN": 1914.4, "LDA": 1905.1, "PBE0": 1912.8, "ωB97M-V": 1914.6, "Hartree–Fock": 1921.0, "MP2": 1915.7, "CCSD(T)": 1916.2, "ZBL": 2033.7, "Kr–C": 1852.1, "Molière": 2212.2}, {"distance_Å": 0.5, "r²SCAN": 1398.0, "LDA": 1389.9, "PBE0": 1396.5, "ωB97M-V": 1398.1, "Hartree–Fock": 1403.6, "MP2": 1399.0, "CCSD(T)": 1399.4, "ZBL": 1491.4, "Kr–C": 1347.3, "Molière": 1666.6}, {"distance_Å": 0.6, "r²SCAN": 784.9, "LDA": 778.6, "PBE0": 783.8, "ωB97M-V": 785.0, "Hartree–Fock": 789.4, "MP2": 785.6, "CCSD(T)": 785.8, "ZBL": 844.8, "Kr–C": 750.2, "Molière": 979.3}, {"distance_Å": 0.7, "r²SCAN": 471.3, "LDA": 466.0, "PBE0": 470.3, "ωB97M-V": 471.3, "Hartree–Fock": 475.4, "MP2": 471.8, "CCSD(T)": 471.9, "ZBL": 504.2, "Kr–C": 440.2, "Molière": 594.1}, {"distance_Å": 0.8, "r²SCAN": 297.8, "LDA": 293.0, "PBE0": 297.0, "ωB97M-V": 297.9, "Hartree–Fock": 301.8, "MP2": 298.6, "CCSD(T)": 298.5, "ZBL": 312.8, "Kr–C": 268.6, "Molière": 368.4}, {"distance_Å": 0.9, "r²SCAN": 191.5, "LDA": 187.3, "PBE0": 190.9, "ωB97M-V": 191.4, "Hartree–Fock": 195.6, "MP2": 191.7, "CCSD(T)": 191.9, "ZBL": 200.1, "Kr–C": 168.7, "Molière": 232.2}, {"distance_Å": 1.0, "r²SCAN": 122.6, "LDA": 119.3, "PBE0": 122.2, "ωB97M-V": 122.4, "Hartree–Fock": 125.8, "MP2": 122.6, "CCSD(T)": 122.7, "ZBL": 131.1, "Kr–C": 108.3, "Molière": 148.2}, {"distance_Å": 1.1, "r²SCAN": 79.28, "LDA": 76.7, "PBE0": 79.01, "ωB97M-V": 79.06, "Hartree–Fock": 81.83, "MP2": 79.2, "CCSD(T)": 79.16, "ZBL": 87.8, "Kr–C": 70.66, "Molière": 95.56}, {"distance_Å": 1.2, "r²SCAN": 52.17, "LDA": 50.06, "PBE0": 52.0, "ωB97M-V": 51.93, "Hartree–Fock": 54.33, "MP2": 52.09, "CCSD(T)": 52.0, "ZBL": 59.9, "Kr–C": 46.69, "Molière": 62.13}, {"distance_Å": 1.3, "r²SCAN": 35.05, "LDA": 33.26, "PBE0": 34.94, "ωB97M-V": 34.79, "Hartree–Fock": 37.0, "MP2": 34.98, "CCSD(T)": 34.86, "ZBL": 41.57, "Kr–C": 31.16, "Molière": 40.68}, {"distance_Å": 1.4, "r²SCAN": 24.03, "LDA": 22.47, "PBE0": 23.96, "ωB97M-V": 23.75, "Hartree–Fock": 25.86, "MP2": 23.99, "CCSD(T)": 23.87, "ZBL": 29.3, "Kr–C": 20.96, "Molière": 26.79}, {"distance_Å": 1.5, "r²SCAN": 16.8, "LDA": 15.41, "PBE0": 16.76, "ωB97M-V": 16.5, "Hartree–Fock": 18.48, "MP2": 16.79, "CCSD(T)": 16.66, "ZBL": 20.94, "Kr–C": 14.19, "Molière": 17.73}, {"distance_Å": 1.6, "r²SCAN": 11.87, "LDA": 10.7, "PBE0": 11.92, "ωB97M-V": 11.64, "Hartree–Fock": 13.44, "MP2": 11.96, "CCSD(T)": 11.82, "ZBL": 15.17, "Kr–C": 9.662, "Molière": 11.79}, {"distance_Å": 1.8, "r²SCAN": 5.869, "LDA": 5.008, "PBE0": 5.92, "ωB97M-V": 5.819, "Hartree–Fock": 7.308, "MP2": 6.027, "CCSD(T)": 5.996, "ZBL": 8.242, "Kr–C": 4.535, "Molière": 5.272}, {"distance_Å": 2.0, "r²SCAN": 2.723, "LDA": 1.989, "PBE0": 2.77, "ωB97M-V": 2.642, "Hartree–Fock": 4.012, "MP2": 2.89, "CCSD(T)": 2.855, "ZBL": 4.657, "Kr–C": 2.157, "Molière": 2.387}, {"distance_Å": 2.2, "r²SCAN": 0.841, "LDA": 0.124, "PBE0": 0.801, "ωB97M-V": 0.67, "Hartree–Fock": 2.052, "MP2": 0.923, "CCSD(T)": 0.877, "ZBL": 2.715, "Kr–C": 1.037, "Molière": 1.092}, {"distance_Å": 2.4, "r²SCAN": -0.27, "LDA": -0.873, "PBE0": -0.297, "ωB97M-V": -0.425, "Hartree–Fock": 0.844, "MP2": -0.143, "CCSD(T)": -0.206, "ZBL": 1.623, "Kr–C": 0.503, "Molière": 0.503}, {"distance_Å": 2.6, "r²SCAN": -0.843, "LDA": -1.36, "PBE0": -0.856, "ωB97M-V": -0.971, "Hartree–Fock": 0.207, "MP2": -0.678, "CCSD(T)": -0.754, "ZBL": 0.988, "Kr–C": 0.246, "Molière": 0.234}], "closest_approach": {"about": "The turning point of a head-on collision with that energy in the centre-of-mass frame, by interpolating each method's energies.", "values": [{"energy_eV": 1, "distance_Å": {"r²SCAN": 2.178, "LDA": 2.092, "PBE0": 2.174, "ωB97M-V": 2.157, "Hartree–Fock": 2.367, "MP2": 2.189, "CCSD(T)": 2.183, "ZBL": 2.595, "Kr–C": 2.21, "Molière": 2.223}, "formulas'_errors_in_%_of_r²SCAN's_distance": {"ZBL": 19.1, "Kr–C": 1.5, "Molière": 2.0}, "of_the_methods_but_Hartree–Fock": {"spread_in_%_of_r²SCAN's_distance": 4.5, "against_ZBL": "all stop the atoms closer together"}}, {"energy_eV": 3, "distance_Å": {"r²SCAN": 1.978, "LDA": 1.921, "PBE0": 1.982, "ωB97M-V": 1.972, "Hartree–Fock": 2.091, "MP2": 1.991, "CCSD(T)": 1.988, "ZBL": 2.162, "Kr–C": 1.911, "Molière": 1.942}, "formulas'_errors_in_%_of_r²SCAN's_distance": {"ZBL": 9.3, "Kr–C": -3.4, "Molière": -1.8}, "of_the_methods_but_Hartree–Fock": {"spread_in_%_of_r²SCAN's_distance": 3.6, "against_ZBL": "all stop the atoms closer together"}}, {"energy_eV": 10, "distance_Å": {"r²SCAN": 1.649, "LDA": 1.618, "PBE0": 1.651, "ωB97M-V": 1.644, "Hartree–Fock": 1.696, "MP2": 1.653, "CCSD(T)": 1.649, "ZBL": 1.735, "Kr–C": 1.591, "Molière": 1.641}, "formulas'_errors_in_%_of_r²SCAN's_distance": {"ZBL": 5.2, "Kr–C": -3.5, "Molière": -0.5}, "of_the_methods_but_Hartree–Fock": {"spread_in_%_of_r²SCAN's_distance": 2.1, "against_ZBL": "all stop the atoms closer together"}}, {"energy_eV": 30, "distance_Å": {"r²SCAN": 1.341, "LDA": 1.326, "PBE0": 1.34, "ωB97M-V": 1.338, "Hartree–Fock": 1.358, "MP2": 1.34, "CCSD(T)": 1.339, "ZBL": 1.393, "Kr–C": 1.31, "Molière": 1.373}, "formulas'_errors_in_%_of_r²SCAN's_distance": {"ZBL": 3.9, "Kr–C": -2.3, "Molière": 2.4}, "of_the_methods_but_Hartree–Fock": {"spread_in_%_of_r²SCAN's_distance": 1.1, "against_ZBL": "all stop the atoms closer together"}}, {"energy_eV": 100, "distance_Å": {"r²SCAN": 1.046, "LDA": 1.04, "PBE0": 1.046, "ωB97M-V": 1.046, "Hartree–Fock": 1.053, "MP2": 1.046, "CCSD(T)": 1.046, "ZBL": 1.067, "Kr–C": 1.018, "Molière": 1.09}, "formulas'_errors_in_%_of_r²SCAN's_distance": {"ZBL": 2.0, "Kr–C": -2.7, "Molière": 4.1}, "of_the_methods_but_Hartree–Fock": {"spread_in_%_of_r²SCAN's_distance": 0.6, "against_ZBL": "all stop the atoms closer together"}}, {"energy_eV": 300, "distance_Å": {"r²SCAN": 0.798, "LDA": 0.795, "PBE0": 0.798, "ωB97M-V": 0.798, "Hartree–Fock": 0.801, "MP2": 0.799, "CCSD(T)": 0.799, "ZBL": 0.809, "Kr–C": 0.777, "Molière": 0.844}, "formulas'_errors_in_%_of_r²SCAN's_distance": {"ZBL": 1.3, "Kr–C": -2.7, "Molière": 5.7}, "of_the_methods_but_Hartree–Fock": {"spread_in_%_of_r²SCAN's_distance": 0.5, "against_ZBL": "all stop the atoms closer together"}}, {"energy_eV": 1000, "distance_Å": {"r²SCAN": 0.556, "LDA": 0.555, "PBE0": 0.556, "ωB97M-V": 0.556, "Hartree–Fock": 0.557, "MP2": 0.557, "CCSD(T)": 0.557, "ZBL": 0.569, "Kr–C": 0.55, "Molière": 0.596}, "formulas'_errors_in_%_of_r²SCAN's_distance": {"ZBL": 2.3, "Kr–C": -1.2, "Molière": 7.1}, "of_the_methods_but_Hartree–Fock": {"spread_in_%_of_r²SCAN's_distance": 0.3, "against_ZBL": "all stop the atoms closer together"}}, {"energy_eV": 3000, "distance_Å": {"r²SCAN": 0.3829, "LDA": 0.3823, "PBE0": 0.3828, "ωB97M-V": 0.3829, "Hartree–Fock": 0.3832, "MP2": 0.383, "CCSD(T)": 0.383, "ZBL": 0.3919, "Kr–C": 0.38, "Molière": 0.3992}, "formulas'_errors_in_%_of_r²SCAN's_distance": {"ZBL": 2.3, "Kr–C": -0.8, "Molière": 4.3}, "of_the_methods_but_Hartree–Fock": {"spread_in_%_of_r²SCAN's_distance": 0.2, "against_ZBL": "all stop the atoms closer together"}}]}, "momentum_transfer_cross_section": {"about": "The classical scattering integral of 1 − cos θ over the impact area, at that energy in the centre-of-mass frame, by our own quadrature. A calculated curve counts only where it's positive, so the pair's attraction is left out. The nuclear stopping is the energy that the moving atom loses to one at rest, integrated over the impact area, and so is that area times half its loss in a head-on collision. It's for the elements' mean masses, and leaves out electronic stopping.", "values": [{"energy_eV": 100, "area_Å²": {"r²SCAN": 4.01, "LDA": 3.95, "PBE0": 4.0, "ωB97M-V": 4.0, "Hartree–Fock": 4.06, "MP2": 4.0, "CCSD(T)": 4.0, "ZBL": 4.21, "Kr–C": 3.81, "Molière": 4.3}, "formulas'_errors_in_%_of_r²SCAN's_area": {"ZBL": 5.1, "Kr–C": -4.8, "Molière": 7.4}, "nuclear_stopping": {"Na on Bi": {"energy_in_the_laboratory_eV": 111, "eV_Å²": {"r²SCAN": 79.4, "ZBL": 83.4}}, "Bi on Na": {"energy_in_the_laboratory_eV": 1009, "eV_Å²": {"r²SCAN": 722.0, "ZBL": 758.0}}}}, {"energy_eV": 300, "area_Å²": {"r²SCAN": 2.43, "LDA": 2.41, "PBE0": 2.43, "ωB97M-V": 2.43, "Hartree–Fock": 2.45, "MP2": 2.43, "CCSD(T)": 2.43, "ZBL": 2.49, "Kr–C": 2.29, "Molière": 2.68}, "formulas'_errors_in_%_of_r²SCAN's_area": {"ZBL": 2.4, "Kr–C": -5.8, "Molière": 10.1}, "nuclear_stopping": {"Na on Bi": {"energy_in_the_laboratory_eV": 333, "eV_Å²": {"r²SCAN": 145.0, "ZBL": 148.0}}, "Bi on Na": {"energy_in_the_laboratory_eV": 3027, "eV_Å²": {"r²SCAN": 1310.0, "ZBL": 1350.0}}}}, {"energy_eV": 1000, "area_Å²": {"r²SCAN": 1.24, "LDA": 1.23, "PBE0": 1.24, "ωB97M-V": 1.24, "Hartree–Fock": 1.24, "MP2": 1.24, "CCSD(T)": 1.24, "ZBL": 1.29, "Kr–C": 1.19, "Molière": 1.42}, "formulas'_errors_in_%_of_r²SCAN's_area": {"ZBL": 3.9, "Kr–C": -3.4, "Molière": 14.6}, "nuclear_stopping": {"Na on Bi": {"energy_in_the_laboratory_eV": 1110, "eV_Å²": {"r²SCAN": 245.0, "ZBL": 255.0}}, "Bi on Na": {"energy_in_the_laboratory_eV": 10090, "eV_Å²": {"r²SCAN": 2230.0, "ZBL": 2320.0}}}}, {"energy_eV": 3000, "area_Å²": {"r²SCAN": 0.612, "LDA": 0.61, "PBE0": 0.611, "ωB97M-V": 0.612, "Hartree–Fock": 0.613, "MP2": 0.612, "CCSD(T)": 0.612, "ZBL": 0.638, "Kr–C": 0.598, "Molière": 0.686}, "formulas'_errors_in_%_of_r²SCAN's_area": {"ZBL": 4.4, "Kr–C": -2.1, "Molière": 12.1}, "nuclear_stopping": {"Na on Bi": {"energy_in_the_laboratory_eV": 3330, "eV_Å²": {"r²SCAN": 364.0, "ZBL": 380.0}}, "Bi on Na": {"energy_in_the_laboratory_eV": 30270, "eV_Å²": {"r²SCAN": 3310.0, "ZBL": 3450.0}}}}]}, "electronic_states": {"about": "In r²SCAN. The screening is the energy as a share of the bare nuclei's repulsion. The spin is the excess of electrons with one spin over those with the other, or 2S. Where S² is well over S(S + 1), the determinant mixes several spin states, and its spin needn't be the true ground state's. Other methods' spins are given where their lowest configuration's differs. A dipole is positive if the second atom's end is. The next configuration's energy is over the lowest's, and is given only where one that was run lies within 1 eV. It has to differ in its numbers of σ, π, δ or φ electrons, or of doubly filled orbitals.", "values": [{"distance_Å": 0.25, "screening": 0.166, "electrons": "34 σ, 40 π, 16 δ, 4 φ", "spin": 0, "S²": 0.24, "highest_filled_level_eV": -2.64, "dipole_D": -3.68, "spin_in_other_methods": {"Hartree–Fock": 2}, "next_configuration_eV": 0.41, "starts_tried": 13}, {"distance_Å": 0.3, "screening": 0.128, "electrons": "34 σ, 40 π, 16 δ, 4 φ", "spin": 0, "S²": 0.0, "highest_filled_level_eV": -3.64, "dipole_D": -2.58, "starts_tried": 6}, {"distance_Å": 0.35, "screening": 0.101, "electrons": "34 σ, 40 π, 16 δ, 4 φ", "spin": 0, "S²": 0.0, "highest_filled_level_eV": -5.84, "dipole_D": -0.89, "starts_tried": 5}, {"distance_Å": 0.4, "screening": 0.0811, "electrons": "34 σ, 40 π, 16 δ, 4 φ", "spin": 0, "S²": 0.0, "highest_filled_level_eV": -6.75, "dipole_D": 0.31, "starts_tried": 5}, {"distance_Å": 0.45, "screening": 0.0655, "electrons": "34 σ, 40 π, 16 δ, 4 φ", "spin": 0, "S²": 0.0, "highest_filled_level_eV": -6.16, "dipole_D": 1.4, "starts_tried": 5}, {"distance_Å": 0.5, "screening": 0.0532, "electrons": "34 σ, 40 π, 16 δ, 4 φ", "spin": 0, "S²": 0.0, "highest_filled_level_eV": -5.53, "dipole_D": 2.36, "starts_tried": 5}, {"distance_Å": 0.6, "screening": 0.0358, "electrons": "34 σ, 40 π, 16 δ, 4 φ", "spin": 0, "S²": 0.0, "highest_filled_level_eV": -4.93, "dipole_D": 3.03, "starts_tried": 5}, {"distance_Å": 0.7, "screening": 0.0251, "electrons": "34 σ, 40 π, 16 δ, 4 φ", "spin": 0, "S²": 0.0, "highest_filled_level_eV": -5.0, "dipole_D": 1.56, "starts_tried": 6}, {"distance_Å": 0.8, "screening": 0.0181, "electrons": "34 σ, 40 π, 16 δ, 4 φ", "spin": 0, "S²": 0.22, "highest_filled_level_eV": -5.22, "dipole_D": -1.42, "next_configuration_eV": 0.73, "starts_tried": 8}, {"distance_Å": 0.9, "screening": 0.0131, "electrons": "34 σ, 40 π, 16 δ, 4 φ", "spin": 0, "S²": 0.0, "highest_filled_level_eV": -6.01, "dipole_D": -4.51, "starts_tried": 8}, {"distance_Å": 1.0, "screening": 0.00933, "electrons": "34 σ, 40 π, 16 δ, 4 φ", "spin": 0, "S²": 0.0, "highest_filled_level_eV": -5.42, "dipole_D": -3.76, "next_configuration_eV": 0.77, "starts_tried": 8}, {"distance_Å": 1.1, "screening": 0.00663, "electrons": "34 σ, 40 π, 16 δ, 4 φ", "spin": 0, "S²": 0.0, "highest_filled_level_eV": -5.0, "dipole_D": -3.8, "next_configuration_eV": 0.5, "starts_tried": 7}, {"distance_Å": 1.2, "screening": 0.00476, "electrons": "34 σ, 40 π, 16 δ, 4 φ", "spin": 0, "S²": 0.0, "highest_filled_level_eV": -4.74, "dipole_D": -4.02, "next_configuration_eV": 0.35, "starts_tried": 10}, {"distance_Å": 1.3, "screening": 0.00347, "electrons": "34 σ, 40 π, 16 δ, 4 φ", "spin": 0, "S²": 0.0, "highest_filled_level_eV": -4.57, "dipole_D": -4.24, "next_configuration_eV": 0.26, "starts_tried": 10}, {"distance_Å": 1.4, "screening": 0.00256, "electrons": "34 σ, 40 π, 16 δ, 4 φ", "spin": 0, "S²": 0.0, "highest_filled_level_eV": -4.44, "dipole_D": -4.42, "spin_in_other_methods": {"Hartree–Fock": 2}, "next_configuration_eV": 0.17, "starts_tried": 10}, {"distance_Å": 1.5, "screening": 0.00192, "electrons": "34 σ, 40 π, 16 δ, 4 φ", "spin": 0, "S²": 0.0, "highest_filled_level_eV": -4.34, "dipole_D": -4.56, "spin_in_other_methods": {"Hartree–Fock": 2}, "next_configuration_eV": 0.06, "starts_tried": 12}, {"distance_Å": 1.6, "screening": 0.00144, "electrons": "35 σ, 39 π, 16 δ, 4 φ", "spin": 2, "S²": 2.01, "highest_filled_level_eV": -4.27, "dipole_D": -2.95, "spin_in_other_methods": {"LDA": 0, "ωB97M-V": 0, "MP2": 0, "CCSD(T)": 0}, "next_configuration_eV": 0.09, "starts_tried": 13}, {"distance_Å": 1.8, "screening": 0.000804, "electrons": "35 σ, 39 π, 16 δ, 4 φ", "spin": 2, "S²": 2.01, "highest_filled_level_eV": -3.94, "dipole_D": -4.18, "next_configuration_eV": 0.5, "starts_tried": 15}, {"distance_Å": 2.0, "screening": 0.000414, "electrons": "35 σ, 39 π, 16 δ, 4 φ", "spin": 2, "S²": 2.01, "highest_filled_level_eV": -3.67, "dipole_D": -5.15, "next_configuration_eV": 0.12, "starts_tried": 17}, {"distance_Å": 2.2, "screening": 0.000141, "electrons": "36 σ, 38 π, 16 δ, 4 φ", "spin": 2, "S²": 2.02, "highest_filled_level_eV": -3.84, "dipole_D": -4.67, "next_configuration_eV": 0.2, "starts_tried": 18}, {"distance_Å": 2.4, "screening": -4.92e-05, "electrons": "36 σ, 38 π, 16 δ, 4 φ", "spin": 2, "S²": 2.02, "highest_filled_level_eV": -3.87, "dipole_D": -5.29, "next_configuration_eV": 0.45, "starts_tried": 16}, {"distance_Å": 2.6, "screening": -0.000167, "electrons": "36 σ, 38 π, 16 δ, 4 φ", "spin": 2, "S²": 2.02, "highest_filled_level_eV": -3.87, "dipole_D": -5.76, "next_configuration_eV": 0.62, "starts_tried": 16}]}, "convergence_with_the_basis": [{"distance_Å": 0.4, "r²SCAN_eV": {"double_zeta": 2696.6, "triple_zeta": 2665.8, "quadruple_zeta": 2663.0}, "triple_over_quadruple_in_%": 0.1}, {"distance_Å": 0.8, "r²SCAN_eV": {"double_zeta": 301.8, "triple_zeta": 297.8, "quadruple_zeta": 297.2}, "triple_over_quadruple_in_%": 0.2}, {"distance_Å": 1.3, "r²SCAN_eV": {"double_zeta": 35.42, "triple_zeta": 35.05, "quadruple_zeta": 34.99}, "triple_over_quadruple_in_%": 0.2}, {"distance_Å": 2.0, "r²SCAN_eV": {"double_zeta": 2.759, "triple_zeta": 2.723, "quadruple_zeta": 2.699}, "triple_over_quadruple_in_%": 0.9}], "against_VASP": {"about": "How close VASP's PAW files can come. These are other runs than those above: r²SCAN without spin and with Fermi smearing of 0.3 eV, for the pair and its atoms, so that both codes treat spin and occupations alike. The values are free energies. VASP had its PBE-made files, a cubic box of 11 Å and the stated cutoff. Its error is against PySCF with all electrons, and includes those of its frozen cores, its overlapping spheres, its cutoff and its box, and that of PySCF's basis. The box's reached 3.5% in tests with Cs, at 3 eV. VASP's error is given as a percentage only where the all-electron repulsion is over 3 eV. A null is a run that didn't converge or finish, as VASP's may not where its spheres overlap far.", "values": [{"distance_Å": 0.9, "all_electrons_eV": 190.8, "VASP_eV": {"Na and Bi at 400 eV": 24.69, "Na_pv and Bi_d at 400 eV": 81.7, "Na_sv_GW and Bi_sv_GW at 900 eV": 226.0}, "error_in_%": {"Na and Bi at 400 eV": -87.1, "Na_pv and Bi_d at 400 eV": -57.2, "Na_sv_GW and Bi_sv_GW at 900 eV": 18.5}}, {"distance_Å": 1.0, "all_electrons_eV": 121.8, "VASP_eV": {"Na and Bi at 400 eV": 21.75, "Na_pv and Bi_d at 400 eV": 50.85, "Na_sv_GW and Bi_sv_GW at 900 eV": 136.1}, "error_in_%": {"Na and Bi at 400 eV": -82.1, "Na_pv and Bi_d at 400 eV": -58.3, "Na_sv_GW and Bi_sv_GW at 900 eV": 11.7}}, {"distance_Å": 1.1, "all_electrons_eV": 78.42, "VASP_eV": {"Na and Bi at 400 eV": 19.27, "Na_pv and Bi_d at 400 eV": 35.48, "Na_sv_GW and Bi_sv_GW at 900 eV": 84.28}, "error_in_%": {"Na and Bi at 400 eV": -75.4, "Na_pv and Bi_d at 400 eV": -54.8, "Na_sv_GW and Bi_sv_GW at 900 eV": 7.5}}, {"distance_Å": 1.2, "all_electrons_eV": 51.26, "VASP_eV": {"Na and Bi at 400 eV": 16.83, "Na_pv and Bi_d at 400 eV": 27.45, "Na_sv_GW and Bi_sv_GW at 900 eV": 53.95}, "error_in_%": {"Na and Bi at 400 eV": -67.2, "Na_pv and Bi_d at 400 eV": -46.5, "Na_sv_GW and Bi_sv_GW at 900 eV": 5.2}}, {"distance_Å": 1.3, "all_electrons_eV": 34.11, "VASP_eV": {"Na and Bi at 400 eV": 14.35, "Na_pv and Bi_d at 400 eV": 22.29, "Na_sv_GW and Bi_sv_GW at 900 eV": 35.45}, "error_in_%": {"Na and Bi at 400 eV": -57.9, "Na_pv and Bi_d at 400 eV": -34.6, "Na_sv_GW and Bi_sv_GW at 900 eV": 4.0}}, {"distance_Å": 1.4, "all_electrons_eV": 23.06, "VASP_eV": {"Na and Bi at 400 eV": 11.89, "Na_pv and Bi_d at 400 eV": 18.09, "Na_sv_GW and Bi_sv_GW at 900 eV": 23.84}, "error_in_%": {"Na and Bi at 400 eV": -48.4, "Na_pv and Bi_d at 400 eV": -21.5, "Na_sv_GW and Bi_sv_GW at 900 eV": 3.4}}, {"distance_Å": 1.5, "all_electrons_eV": 15.79, "VASP_eV": {"Na and Bi at 400 eV": 9.564, "Na_pv and Bi_d at 400 eV": 14.25, "Na_sv_GW and Bi_sv_GW at 900 eV": 16.33}, "error_in_%": {"Na and Bi at 400 eV": -39.4, "Na_pv and Bi_d at 400 eV": -9.7, "Na_sv_GW and Bi_sv_GW at 900 eV": 3.5}}, {"distance_Å": 1.6, "all_electrons_eV": 10.87, "VASP_eV": {"Na and Bi at 400 eV": 7.446, "Na_pv and Bi_d at 400 eV": 10.74, "Na_sv_GW and Bi_sv_GW at 900 eV": 11.3}, "error_in_%": {"Na and Bi at 400 eV": -31.5, "Na_pv and Bi_d at 400 eV": -1.2, "Na_sv_GW and Bi_sv_GW at 900 eV": 3.9}}, {"distance_Å": 1.8, "all_electrons_eV": 5.025, "VASP_eV": {"Na and Bi at 400 eV": 4.002, "Na_pv and Bi_d at 400 eV": 5.259, "Na_sv_GW and Bi_sv_GW at 900 eV": 5.285}, "error_in_%": {"Na and Bi at 400 eV": -20.4, "Na_pv and Bi_d at 400 eV": 4.7, "Na_sv_GW and Bi_sv_GW at 900 eV": 5.2}}, {"distance_Å": 2.0, "all_electrons_eV": 1.899, "VASP_eV": {"Na and Bi at 400 eV": 1.595, "Na_pv and Bi_d at 400 eV": 1.991, "Na_sv_GW and Bi_sv_GW at 900 eV": 2.051}}, {"distance_Å": 2.2, "all_electrons_eV": 0.123, "VASP_eV": {"Na and Bi at 400 eV": 0.046, "Na_pv and Bi_d at 400 eV": 0.177, "Na_sv_GW and Bi_sv_GW at 900 eV": 0.227}}]}, "notes_on_the_results": {"doubts": ["At 0.8 Å a coupled-cluster amplitude is over 0.25, so one determinant describes the pair poorly, and MP2 and CCSD(T) are less sure there."]}, "run_times": ["a free atom's levels in PySCF, in r²SCAN and then Hartree–Fock, to choose its frozen core, 2 runs (1 atoms): 3 to 11 s each on 16 vCPUs (AMD EPYC, Intel Xeon).", "all-electron runs of a free atom in PySCF: a search of its configurations in r²SCAN, and then LDA, PBE0, ωB97M-V, Hartree–Fock, MP2 and CCSD(T), 2 runs (1 atoms): 14 to 87 s each on 16 vCPUs (AMD EPYC).", "all-electron runs of the pair at each distance in PySCF: a search of its configurations in r²SCAN, and then LDA, PBE0, ωB97M-V, Hartree–Fock, MP2 and CCSD(T) (2 atoms): 2,905 s on 32 vCPUs (AMD EPYC).", "a search of the pair's configurations, in all-electron Hartree–Fock in PySCF (2 atoms): 1,280 s on 16 vCPUs (AMD EPYC).", "all-electron r²SCAN single points without spin in PySCF, of the pair and its atoms (2 atoms): 208 s on 16 vCPUs (AMD EPYC)."]}